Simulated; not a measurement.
{"formula": "Ce2NiSe4", "space_group": "P2_1/m", "property": "orbital make-up of the electronic states", "method": {"name": "r²SCAN, with Löwdin's projections of the states", "program": "our DFT code", "known_error": "In our tests on 61 crystals, our DFT code and VASP agreed within 0.05 eV on a centre and 1 point on a share nine times in ten, but another choice of orbitals often changes a share by 10 to 60% of itself, and typically moves a centre by 0.1 eV, or by 0.3 for an early metal's d and 0.7 for a metal's p."}, "notes": ["Our DFT code projects the states on free atoms' orbitals, made orthogonal by Löwdin's method, and our own script averages over energy, so counts and shares are approximate.", "The remaining notes are on the crystal's structure and ground state.", "r²SCAN leaves the 4f electron of trivalent Ce at the Fermi level, which can make an insulator a metal. A partly filled 4f shell has several states in r²SCAN, and a calculation can end in one that is up to 0.1 eV per atom above the lowest.", "Without a U, r²SCAN can turn an insulating sulfide or selenide with moments into a metal, as r²SCAN did GaV₄S₈ in our tests, though most such metals had no gap in HSE06 either.", "r²SCAN can give a metal moments that are too large, or that the real one lacks, and can choose the wrong order."], "caution": "The crystal's structure or ground state is in some doubt; see the notes after the results.", "values": {"filled_shells": null, "shares_at_the_fermi_level_percent": null}, "structure": {"cell": {"a": 6.976, "b": 5.964, "c": 8.385, "beta": 106.98}, "sites": [["Ce", "2e", 0.2293, 0.25, 0.4303], ["Ce", "2e", 0.2409, 0.25, 0.9375], ["Ni", "2e", 0.7521, 0.25, 0.8187], ["Se", "2e", 0.9182, 0.25, 0.1028], ["Se", "2e", 0.9239, 0.25, 0.613], ["Se", "4f", 0.4925, 0.5046, 0.7456]], "relaxed_in": "r²SCAN", "starting_structure": "a calculated one from the Alexandria database"}, "ground_state": {"method": "r²SCAN", "program": "our DFT code", "energy_above_hull_meV_per_atom": 55, "magnetic_order": "ferrimagnetic", "kind_of_order_is_decided_in_this_method": false}, "notes_on_the_results": {"notes": ["A run for this analysis departs from the ground state's: a moment differs by 1.82 μB. So one of the two isn't converged, or they are in different states. For that reason its figures, which follow, don't count as the crystal's values. Filled states per atom, of the shells that this analysis covers, with their centre, and in brackets their mean energies around the 10% and the 90% mark: Ce 5d, 1.9 electrons at −3.88 eV (−11.52 to −1.04); Ce 4f, 1.2 electrons at −0.41 eV (−2.17 to −0.09); Ni 3d, 8.8 electrons at −1.85 eV (−3.80 to −0.53); Se 4p, 4.5 electrons at −3.32 eV (−5.03 to −1.28). Energies are from the Fermi level, and states are counted down to −12 eV, or −17 for Ce 5d and Se 4p. A shell may have gaps between its marks, and a little weight in a distant band can pull either one far out. The d shell of Ce is wide enough to take in part of its neighbours' states, so its count can be too high.", "A run for this analysis departs from the ground state's: a moment differs by 1.82 μB. So one of the two isn't converged, or they are in different states. For that reason its figures, which follow, don't count as the crystal's values. States at the Fermi level, per eV and per atom of each element: Ce 5d 0.120, Ce 4f 0.797, Ni 3d 1.027 and Se 4p 0.136. So the states there are 7% Ce 5d, 46% Ce 4f, 29% Ni 3d, 16% Se 4p and 3% in other orbitals. The d shell of Ce is wide enough to take in part of its neighbours' states, so its share can be too high. All the states, of both spins, per eV and atom: 0.500 at the Fermi level. Below it they average 1.015 over 0.3 eV and 0.924 over 1.5 eV, and above it 0.251 and 1.243. Within 1.5 eV of the Fermi level, and averaged over about 0.1 eV, that density is highest (4.44) at the upper end of that range. It is lowest (0.14) at +0.25 eV.", "The remaining notes are on the crystal's structure and ground state.", "The magnetic order is undecided, since the lowest states are too close to rank with confidence."]}, "run_times": {"this_property": ["Our DFT code, r²SCAN single point with density of states (14 atoms, 180 k-points, 880-point k-mesh for the density of states, spin-polarised): 7.8 min on 16 vCPUs (Intel Xeon).", "Our DFT code, r²SCAN single point with density of states (14 atoms, 504 k-points, 880-point k-mesh for the density of states, spin-polarised): 29 min on 32 vCPUs (Intel Xeon).", "Our DFT code, r²SCAN single point with density of states, with its SCF unconverged (14 atoms, 504 k-points, 880-point k-mesh for the density of states, spin-polarised): 6.7 min on 16 vCPUs (AMD EPYC).", "Together these used 19 vCPU-hours."]}}